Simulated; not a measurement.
{"formula": "ZnTiF6", "space_group": "Fm-3m", "property": "spin–orbit splittings at the band edges", "method": {"name": "r²SCAN with spin–orbit coupling", "program": "dft", "known_error": "In our tests on 11 semiconductors with no atom heavier than tellurium, r²SCAN's split-off energies were typically 5% under the measured ones (in Carrier and Wei, arXiv:cond-mat/0403409), while its gaps are usually too narrow, and its spin splittings have had only one test against measurement (Sakano et al., arXiv:1205.3005)."}, "notes": ["The bands, and so the gap, were made self-consistent with spin–orbit coupling, with no atom moved.", "The crystal has an inversion, which with time reversal keeps every level twofold, so no band's spins are split.", "The remaining notes are on the crystal's structure and ground state.", "The gap of a halide in r²SCAN is typically 25 to 35% too narrow, by our tests."], "caution": "The crystal's structure or ground state is in some doubt; see the notes after the results.", "values": {"r²SCAN_gap_without_the_coupling_eV": 4.74, "r²SCAN_gap_with_the_coupling_eV": 4.72, "valence_top_at": "L", "conduction_bottom_at": "Γ", "valence_spin_splitting_meV": 0, "valence_spin_splitting_coefficient_α_eV_Å": 0, "conduction_spin_splitting_meV": 0, "conduction_spin_splitting_coefficient_α_eV_Å": 0}, "structure": {"cell": {"a": 7.756}, "sites": [["Zn", "4a", 0, 0, 0], ["Ti", "4b", 0.5, 0.5, 0.5], ["F", "24e", 0.2591, 0, 0]], "relaxed_in": "r²SCAN", "starting_structure": "a calculated one from the Open Quantum Materials Database"}, "ground_state": {"method": "r²SCAN", "program": "dft", "energy_above_hull_meV_per_atom": 8, "magnetic_order": "none"}, "notes_on_the_results": {"notes": ["Without the coupling, the conduction edge at L has three levels within 71 meV. With it, the second pair of levels there lies 64 meV higher than the first, and the third 91 meV higher. The closest fit to one threefold level has a split-off energy of 36 meV. That doesn't count as a value, since unrelated levels can fit so small an energy by chance.", "Without the coupling, the valence edge isn't a threefold level that lies clear of the other bands, so it gets no split-off energy.", "The remaining notes are on the crystal's structure and ground state.", "The crystal lies 8 meV per atom above another structure of this formula, one from the Materials Project in space group R-3."]}, "run_times": {"this_property": ["r²SCAN+SOC single point with band energies (8 atoms, 5×5×5 k-mesh, with a search for the band edges over many further k-points): 6 s on 16 vCPUs (AMD EPYC)."]}}